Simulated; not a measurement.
{"material": "A free film of tetragonal (P4₂/nmc) HfO2 with (101) faces, 5 layers of cations thick, at its crystal's own lattice, with 1 × (O added as a peroxide) on each face of the cell", "series": ["A free film of tetragonal (P4₂/nmc) HfO2 with (101) faces, 5 layers of cations thick, at its crystal's own lattice, with both faces ended alike. What changes is the ending.", "A free film of HfO2 with faces that come from the fluorite cube's {111}, 5 layers of cations thick, at its crystal's own lattice, with 1 × (O added as a peroxide) on each face of the cell. What changes is the phase and its face.", "A free film of a compound in the phase tetragonal (P4₂/nmc) with (101) faces, 5 layers of cations thick, at its crystal's own lattice, with 1 × (O added as a peroxide) on each face of the cell. What changes is the compound.", "A free film of tetragonal (P4₂/nmc) HfO2 with (101) faces, 5 layers of cations thick, at its crystal's own lattice, with n × (O added as a peroxide) on each face of the cell. What changes is the number n."], "method": "Plane-wave PAW DFT in VASP 6.6.1, with static nuclei and a 600 eV cutoff, on a neutral periodic film of Hf20O42 with 14 Å of vacuum and a dipole correction. It was cut from the crystal's r²SCAN+rVV10 structure (indexed on a cell of 3.565, 3.565 and 5.157 Å at 90.0°, 90.0° and 90.0°), with a face of 7.131 × 7.212 Å at 60.4°. Energies are on a 1×2 k-mesh that is shifted off Γ. Levels are on a 2×2 one with Γ, which can miss a band's edge, and so are HSE06's energies, as differences from r²SCAN+rVV10's. One-shot HSE06 is HSE06's energy and levels on r²SCAN+rVV10's orbitals, without self-consistency. There is no vibrational energy, substrate or electrode. The learned potential PET-MAD, with an electrostatic term of ours, relaxed 369 arrangements of a face on 1 cut of the crystal, with the inside held, and then 48 whole films. With its steps, r²SCAN+rVV10 relaxed 4 structures, and this is the lowest that keeps the phase. The others ended +0.01, +0.12 and +0.13 eV from it. No larger cell was searched, and no other phase unless the film fell into it. Every atom was free, with no symmetry. The other functionals' values are single points on that structure and on its crystal's. By our own marks, a film keeps its phase if at most a twentieth of its middle layers' bonds break, as few are new, and as vectors they lie within 0.3 Å of the crystal's on average, and keep 40% of the differences between their lengths. A bond that moves by over 1.2 Å counts as broken.", "known_errors": ["We have no measured energy for this sort of ending.", "The crystals' ionisation energies in HSE06, one-shot or self-consistent, against 9 from photoemission on oxides and GaN: 7% off on average (our mark is 10%), and 3 are too large in size; the changes between them are 71% off (mark 50%), and 24 of 27 go the right way. This missed our marks.", "A search with twice the effort, from another seed, found a lower form, by over 0.02 J/m², in 3 of 34 films with an ending or moved ions that keep their phase. The largest gain was 0.09 J/m², or 8% of their mean surface energy.", "The records give the forms so found, but a film with no such start may have missed as much.", "In PBEsol, Quantum ESPRESSO's energies for each area differ from VASP's by 1.1% on average, in 82 of our bare films.", "On average over the 348 of our bare HfO2 films that had both, one-shot HSE06 differs from self-consistent HSE06 by 0.3% in the energy for each area, +0.05 eV (+0.6%) in the ionisation energy and +0.13 eV (+2.5%) in the gap.", "Another code, our DFT code, with its own PAW files, puts the polar, antipolar and tetragonal crystals' r²SCAN+rVV10 energies over the monoclinic's within 2.1 meV per cation of VASP's, and within 3.5%."], "doubts": ["Some of these results are doubtful; see the notes after them."], "thickness_at_the_crystal's_density_nm": 1.47, "r²SCAN+rVV10_phase": "Of the 64 bonds that its middle has as cut, it has broken 0, and it has made 0 new. As vectors they lie 0.08 Å from the crystal's, and have 86% of the differences between their lengths. The coordination there is 7.0. So it keeps its phase.", "energies": {"about": "The film's energy over that of its crystal and the gases, for the area of its two faces, so it's their mean. The cell takes up 1 O2, as free molecules at 0 K.", "surface_energy_J_per_m2": {"r²SCAN+rVV10": 1.491, "r²SCAN": 1.281, "PBEsol": 1.161, "LDA": 1.282, "one-shot HSE06": 1.193, "spread_as_percent_of_the_main_value": 22}, "the_compound's_usual_phase": "monoclinic (P2₁/c)", "the_film's_energy_over_that_phase's_crystal_and_the_gases_meV_per_cation": {"r²SCAN+rVV10": 543.7, "r²SCAN": 504.9, "PBEsol": 458.8, "LDA": 472.2, "one-shot HSE06": 488.4}, "its_own_crystal's_part_of_that_meV_per_cation": {"r²SCAN+rVV10": 127.8, "r²SCAN": 147.5, "PBEsol": 134.8, "LDA": 114.6, "one-shot HSE06": 155.5}, "coverage": "2.24 × (O added as a peroxide) per nm²", "energy_of_the_change_from_the_bare_film_eV": {"for": "each (O added as a peroxide)", "r²SCAN+rVV10": -0.185, "r²SCAN": -0.097, "PBEsol": -0.225, "LDA": -0.545, "one-shot HSE06": -0.027, "methods_agree_on_the_sign": "too close to tell"}}, "r²SCAN+rVV10_stress": {"about": "The film's stress beyond its crystal's, as the mean of its two faces. It's positive where a face would shrink, and x is along the cell's first axis.", "surface_stress_N_per_m": {"xx": 2.8, "yy": 4.22, "xy": -0.59}}, "levels_eV": {"the_top's_vacuum_over_the_bottom's": {"r²SCAN+rVV10": 0.0, "r²SCAN": 0.0, "PBEsol": 0.0, "LDA": 0.0}, "about_the_edges": "Against the vacuum beside each face. The film's own edges are its last filled and first empty levels, wherever in the film they lie. The crystal's edges are those of the bulk, placed by the mean potential at the middle layers' cations, so they leave out surface states and confinement.", "the_film's_own_edges": {"r²SCAN+rVV10": {"top": {"ionisation_energy": 6.89, "electron_affinity": 3.14}, "bottom": {"ionisation_energy": 6.89, "electron_affinity": 3.14}, "gap": 3.75}, "one-shot HSE06": {"top": {"ionisation_energy": 7.77, "electron_affinity": 2.67}, "bottom": {"ionisation_energy": 7.77, "electron_affinity": 2.67}, "gap": 5.1}}, "the_crystal's_edges": {"r²SCAN+rVV10": {"top": {"ionisation_energy": 8.28, "electron_affinity": 3.1}, "bottom": {"ionisation_energy": 8.28, "electron_affinity": 3.1}, "gap": 5.18}, "one-shot HSE06": {"top": {"ionisation_energy": 8.98, "electron_affinity": 2.64}, "bottom": {"ionisation_energy": 8.98, "electron_affinity": 2.64}, "gap": 6.35}}, "change_in_the_crystal's_ionisation_energy_from_the_bare_film_as_the_faces'_mean": {"r²SCAN+rVV10": 0.6, "one-shot HSE06": 0.6, "methods_agree_on_the_sign": "yes"}, "a_triplet's_energy_over_this_state_in_r²SCAN+rVV10": "about 3.4. "}, "r²SCAN+rVV10_structure": {"about": "Coordinations are Hoppe's effective ones, with their weighted bond lengths. An anion's charge is Bader's, with its hydrogens'. A face's anions are those down to 1.2 Å under its outer layer of cations.", "space_group_within_0.05_A": "P-1", "its_cut_leaves_two_like_faces": true, "the_crystal": {"coordination": 6.8, "bond_A": 2.143, "bader_charge_e": 2.68, "anions": ["8 O on 4 cations at 2.21 Å, -1.34 e"]}, "layers_of_cations_from_the_top": {"coordination": [6.2, 7.1, 7.0, 7.1, 6.2], "bond_A": [2.134, 2.152, 2.153, 2.152, 2.134], "bader_charge_e": [2.66, 2.68, 2.68, 2.68, 2.66]}, "spacings_between_them_A": [2.879, 2.924, 2.924, 2.879], "their_changes_from_the_crystal's_percent": [-1.8, -0.3, -0.3, -1.8], "each_face's_anions_and_any_foreign_ones_inside": {"top": ["4 O on 3 cations at 2.16 Å, -1.33 e", "3 O on 4 cations at 2.19 Å, -1.33 e", "1 O of a peroxide on 1 cation at 2.04 Å, -0.62 e", "1 O of a peroxide on 2 cations at 2.24 Å, -0.75 e"], "bottom": ["4 O on 3 cations at 2.16 Å, -1.33 e", "3 O on 4 cations at 2.19 Å, -1.33 e", "1 O of a peroxide on 1 cation at 2.04 Å, -0.62 e", "1 O of a peroxide on 2 cations at 2.24 Å, -0.75 e"]}, "cell_A": [[7.131, 0.0, 0.0], [3.565, 6.269, 0.0], [0.0, 0.0, 28.9]], "fractional_positions": {"O": "0.8771 0.5196 0.7582; 0.9917 0.6250 0.7385; 0.4399 0.6019 0.7259; 0.4588 0.0666 0.7237; 0.9756 0.0614 0.7235; 0.6210 0.2570 0.6805; 0.0956 0.3033 0.6771; 0.6713 0.7160 0.6739; 0.1189 0.7266 0.6706; 0.2913 0.9381 0.6339; 0.7729 0.9447 0.6274; 0.3160 0.3859 0.6232; 0.7949 0.3923 0.6209; 0.9545 0.5986 0.5817; 0.4384 0.6168 0.5783; 0.9882 0.0487 0.5725; 0.4633 0.0520 0.5711; 0.6217 0.2697 0.5303; 0.1066 0.2749 0.5288; 0.6506 0.7085 0.5220; 0.1360 0.7190 0.5196; 0.2895 0.9306 0.4804; 0.7749 0.9411 0.4780; 0.3190 0.3747 0.4712; 0.8039 0.3799 0.4697; 0.9623 0.5976 0.4288; 0.4374 0.6008 0.4275; 0.9871 0.0327 0.4217; 0.4710 0.0509 0.4183; 0.6306 0.2573 0.3791; 0.1096 0.2636 0.3768; 0.6526 0.7049 0.3726; 0.1343 0.7114 0.3661; 0.3067 0.9230 0.3294; 0.7543 0.9335 0.3261; 0.3299 0.3463 0.3229; 0.8046 0.3925 0.3195; 0.4500 0.5881 0.2765; 0.9668 0.5830 0.2763; 0.9857 0.0477 0.2741; 0.4340 0.0246 0.2615; 0.5487 0.1299 0.2418", "Hf": "0.2936 0.9108 0.7037; 0.7864 0.4120 0.7020; 0.7873 0.9235 0.6992; 0.2950 0.4185 0.6982; 0.1261 0.2460 0.6022; 0.6290 0.7453 0.6015; 0.6286 0.2453 0.6006; 0.1249 0.7476 0.6004; 0.4618 0.5752 0.5004; 0.4610 0.0770 0.5002; 0.9644 0.5726 0.4998; 0.9636 0.0744 0.4996; 0.3006 0.9019 0.3996; 0.7970 0.4043 0.3994; 0.7965 0.9043 0.3985; 0.2995 0.4036 0.3978; 0.1306 0.2311 0.3018; 0.6383 0.7261 0.3008; 0.6392 0.2376 0.2980; 0.1320 0.7388 0.2963"}}, "notes_on_the_results": {"doubts": ["The bare film that its change counts from is only metastable, 0.09 J/m² over one that has left the phase, in r²SCAN+rVV10."]}, "run_times": ["a crystal's r²SCAN+rVV10 relaxation in VASP, with steps from PET-MAD (12 atoms): 264 s on 8 vCPUs (AMD EPYC).", "a search of the faces with the learned potential PET-MAD, 5 runs (60 to 62 atoms): 212 to 400 s each on 16 vCPUs (AMD EPYC, Intel Xeon).", "a film's r²SCAN+rVV10 relaxation in VASP, with steps from PET-MAD, 7 runs (60 to 62 atoms): 738 to 1,629 s each on 16 vCPUs (AMD EPYC, Intel Xeon).", "relaxations with the learned potential PET-MAD, 2 runs (60 to 62 atoms): 38 to 65 s each on 8 vCPUs (AMD EPYC).", "a film's single points in VASP, in r²SCAN+rVV10, r²SCAN, PBEsol and the LDA, with Bader's charges by critic2, 2 runs (60 to 62 atoms): 1,149 to 1,176 s each on 16 vCPUs (AMD EPYC).", "a film's r²SCAN+rVV10 single point in VASP, as a triplet (62 atoms): 1,090 s on 16 vCPUs (AMD EPYC).", "a film's one-shot HSE06 single point in VASP, after one in r²SCAN+rVV10, 2 runs (60 to 62 atoms): 1,144 to 1,180 s each on 16 vCPUs (AMD EPYC).", "a crystal's single points in VASP, in r²SCAN+rVV10, r²SCAN, PBEsol and the LDA, with Bader's charges by critic2, 2 runs (12 atoms): 244 to 288 s each on 8 vCPUs (AMD EPYC).", "a crystal's one-shot HSE06 single point in VASP, after one in r²SCAN+rVV10, 3 runs (12 atoms): 135 to 234 s each on 8 vCPUs (AMD EPYC).", "a crystal's r²SCAN+rVV10 relaxation in VASP, with steps from PET-MAD (12 atoms): 473 s on 16 vCPUs (AMD EPYC).", "a crystal's single points in VASP, in r²SCAN+rVV10, r²SCAN, PBEsol and the LDA, with Bader's charges by critic2 (12 atoms): 176 s on 16 vCPUs (AMD EPYC).", "a molecule's r²SCAN+rVV10 relaxation in VASP, with steps from PET-MAD, and its single points in the other functionals (2 atoms): 832 s on 16 vCPUs (AMD EPYC)."]}